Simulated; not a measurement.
{"formula": "La2CoMnO6", "space_group": "R-3", "property": "surface energy and band edges", "of": {"face": "(1 0 -1 4)", "termination": "O, with O at 0.08 Å and La2CoMnO2 at 1.24 Å beneath it as cut"}, "method": {"name": "r²SCAN+U (U = 2.3 eV on Co and 1.7 eV on Mn) on a slab, with HSE06 for the band edges that are marked so", "program": "dft", "known_error": "Magnets with a gap are untested, and on ten faces of other crystals ionisation energies were on average 0.8 eV too low in r²SCAN and 0.4 eV off in HSE06, and up to 1.7 and 1.1 too low. No slab in those tests had a U."}, "notes": ["The slab was started in the crystal's magnetic order, and no other was tried at the face.", "The band edges are the crystal's own, and leave out the face's states in the gap.", "The moments are sizes, for each element's outermost atoms, however deep those lie. Each is within a sphere whose radius is about 0.4 of its atom's shortest bond, so a change in that bond at the face changes the value by that alone.", "The cut breaks 18.5 La–O (2.73 to 2.79 Å), 4.6 Co–O (2.05 Å) and 4.6 Mn–O (1.91 Å) bonds per nm², for the two new faces together.", "The slab is bare and stoichiometric. A learned potential (PET-OMat) chose its cut and starting positions, from which r²SCAN+U relaxed it, with its middle held. A reconstruction may have been missed.", "The remaining notes are on the crystal's structure and ground state.", "In our tests on oxides, the gap in r²SCAN with a U missed measured ones by 0.5 eV on average, and was about as often too wide as too narrow.", "r²SCAN+U can choose the wrong magnetic order, or give one to a crystal that really has none."], "caution": "Some of these results are doubtful; see the notes after them.", "structure": {"cell": {"a": 5.541, "c": 13.311}, "sites": [["La", "6c", 0, 0, 0.2511], ["Co", "3a", 0, 0, 0], ["Mn", "3b", 0, 0, 0.5], ["O", "18f", 0.0142, 0.444, 0.2481]], "relaxed_in": "r²SCAN+U (U = 2.3 eV on Co and 1.7 eV on Mn)", "starting_structure": "a calculated one from the Open Quantum Materials Database", "slab": {"atoms": 60, "thickness_A": 16.4, "surface_cell": {"a": 5.54, "b": 7.79, "gamma": 90.0}}}, "values": {"surface_energy_J_per_m2": 1.27, "ionisation_energy_eV": 5.68, "electron_affinity_eV": 4.08, "ionisation_energy_hse06_eV": 6.17, "electron_affinity_hse06_eV": 3.73, "gap_at_face_eV": 1.12, "empty_surface_states_below_conduction_bottom_eV": 0.47, "tensile_surface_stress_averaged_over_directions_N_per_m": 1.3, "outer_atoms_move_out_from_slab_middle_A": {"O": -0.25}, "moment_within_spheres_of_topmost_atoms_μB": {"Mn": 2.67, "Co": 2.46}, "their_moment_within_spheres_in_the_crystal_μB": {"Mn": 2.76, "Co": 2.52}}, "ground_state": {"method": "r²SCAN+U", "program": "dft", "energy_above_hull_meV_per_atom": 0, "magnetic_order": "ferromagnetic"}, "notes_on_the_results": {"notes": ["Those differ slightly, which adds to the error of any difference between the runs, and can by itself fail a check.", "In HSE06 the crystal and the slab may have their open shells in different states, so its band edges are less sure.", "In the slab's middle, the orbitals that have a U started from the crystal's own filling. Near its faces they went on from a thinner slab's, which had started from that too. The free atoms were slightly shaken. Some or all of the outer Co ions ended in another filling than the crystal's. The outer ions' other fillings weren't searched, and one may lie lower."]}, "run_times": {"this_property": ["The learned potential PET-OMat, first guess at the structure, which DFT may not use (10 atoms): 12 s on 4 vCPUs (AMD EPYC).", "The learned potential PET-OMat, screening and relaxations of candidate slabs, 3 runs (at most 96 atoms): from 1.9 min (1 face) to 5.2 min (13 faces) on 16 vCPUs (AMD EPYC), summing to 8.9 min.", "r²SCAN+U relaxation in a fixed cell, 9 runs (spin-polarised): from 18 s (10 atoms, 108 k-points, 5 steps) to 5.4 min (100 atoms, 6 k-points, cell with vacuum, 7 steps) on 16 vCPUs (AMD EPYC), summing to 23 min.", "r²SCAN+U single point, 2 runs (10 atoms, 108 k-points, spin-polarised): 19 s each on 4 vCPUs (AMD EPYC).", "r²SCAN+U single point, 10 runs (spin-polarised): from 18 s (20 atoms, 72 k-points) to 5.2 min (100 atoms, 12 k-points, cell with vacuum) on 16 vCPUs (AMD EPYC), summing to 13 min.", "r²SCAN+U single point with band energies, 3 runs (12 k-points, spin-polarised, cell with vacuum): from 4.0 min (60 atoms, bands at 29 k-points) to 9.8 min (100 atoms, bands at 22 k-points) on 16 vCPUs (AMD EPYC), summing to 19 min.", "r²SCAN+U single point with band energies (10 atoms, 4×4×4 k-mesh, bands at 1 k-point, spin-polarised): 10 s on 4 vCPUs (AMD EPYC).", "HSE06 single point with band energies (10 atoms, 4×4×4 k-mesh, bands at 2 k-points, spin-polarised): 77 s on 16 vCPUs (AMD EPYC).", "PBEsol+U single point, 2 runs (10 atoms, 3×3×3 k-mesh, spin-polarised): 6 to 7 s each on 4 vCPUs (AMD EPYC).", "PBEsol+U search for the lowest filling of the orbitals (10 atoms, 3×3×3 k-mesh, spin-polarised, light settings): 30 s on 4 vCPUs (AMD EPYC).", "HSE06 single point with band energies (10 atoms, 4×4×4 k-mesh, bands at 2 k-points, spin-polarised): 31 s on 16 vCPUs (AMD EPYC).", "HSE06 single point, 2 runs (40 atoms, 6 k-points, spin-polarised, cell with vacuum): 2.2 to 3.4 h each on 16 vCPUs (AMD EPYC).", "HSE06 single point, with its SCF unconverged, 2 runs (60 atoms, 6 k-points, spin-polarised, cell with vacuum): 16 to 54 min each on 16 vCPUs (AMD EPYC).", "Together these used 126 vCPU-hours.", "These runs were for 3 cuts of its faces together."]}}